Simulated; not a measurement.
{"formula": "K4Pa3PuTe8", "space_group": "R-3m", "property": "magnetic ground state among collinear orders", "method": {"name": "r²SCAN+rVV10", "program": "dft", "known_error": "On compounds of Ce, Yb and the actinides in our tests, it told rightly whether a magnet has a net moment or is an antiferromagnet in 29 of 41, and gave moments to 30 of 43 that have no magnetic order."}, "notes": ["The moments are spins alone, and a site's is that within a sphere whose radius is about 0.4 of its atom's shortest bond.", "A label such as Te1 counts that element's sites, in the structure's order.", "The values with spin–orbit coupling rest on a further run, with no atom moved and the spins started along c. All the others leave it out. A small change in an actinide's spin doesn't show that the coupling matters little.", "The polarisation is averaged over about 0.1 eV.", "Few compounds of Pa have been made, so a missing competing phase is likelier than usual.", "A partly filled 5f shell has several states in r²SCAN, and a calculation can end in one that is up to 0.1 eV per atom above the lowest, with another gap and another ranking of the magnetic orders. In our tests, r²SCAN's volumes for metals with moments on uranium, plutonium or americium ran from 6% too small to 15% too large.", "The moments on protactinium and plutonium are the spins alone, without the orbital moment, which opposes the spin and is usually as large or larger. The real moments on protactinium and plutonium, and their order, may be quite different, and in many such metals they vanish. With five 5f electrons plutonium's real moment is about 1 μB at most, and with six it is zero, so a larger spin here doesn't mean a larger real moment.", "r²SCAN+rVV10 can give a metal moments that are too large, or that the real one lacks, and can choose the wrong order."], "caution": "Some of these results are doubtful; see the notes after them.", "structure": {"cell": {"a": 8.957, "c": 24.712}, "sites": [["K", "3a", 0, 0, 0], ["K", "9e", 0.5, 0, 0], ["Pa", "9d", 0.5, 0, 0.5], ["Pu", "3b", 0, 0, 0.5], ["Te", "6c", 0, 0, 0.2394], ["Te", "18h", 0.165, 0.835, 0.0937]], "relaxed_in": "r²SCAN+rVV10", "starting_structure": "a calculated one from the Alexandria database"}, "values": {"magnetic_order": "ferromagnetic", "kind_of_order_is_decided_in_this_method": false, "net_moment_μB_per_formula_unit": 11.0, "magnetisation_T": 0.22, "site_moments_μB": {"Pa": 1.45, "Pu": 5.27, "Te1": -0.04, "Te2": -0.05}, "spin_polarisation_at_fermi_level_percent": 100, "whole_band_gap_of_the_insulating_spin_eV": 2.04, "with_spin_orbit": {"sizes_of_spin_moments_μB": {"Pa": 1.34, "Pu": 5.04}, "net_spin_moment_μB_per_formula_unit": 10.62}, "without_it_on_the_same_k_points": {"sizes_of_spin_moments_μB": {"Pa": 1.45, "Pu": 5.27}, "net_spin_moment_μB_per_formula_unit": 11.0}, "list_of_orders": [{"order": "parallel spins", "energy_meV_per_magnetic_atom": 0}, {"order": "spins opposed in none of the Pa–Pa pairs at 4.48 Å, none of the Pa–Pu pairs at 4.48 Å and all of the Pa–Pa pairs at 8.63 Å", "energy_meV_per_magnetic_atom": 0.3}, {"order": "Pa opposed to Pu (spins opposed in none of the Pa–Pa pairs at 4.48 Å, all of the Pa–Pu pairs at 4.48 Å and none of the Pa–Pa pairs at 8.63 Å)", "energy_meV_per_magnetic_atom": 34}]}, "ground_state": {"method": "r²SCAN+rVV10", "program": "dft", "energy_above_hull_meV_per_atom": 5}, "notes_on_the_results": {"notes": ["By their coarse meshes of k-points, the list's energies can be several meV off.", "The magnetic order is undecided, since the lowest states are too close to rank with confidence. One of them has opposed spins and no net moment, and the values are for another.", "This is the lowest state found from 20 collinear starts. The list's distances and energies, per Pa or Pu atom, are from rougher runs with fewer k-points, on one structure close to the final one. With the two compared states relaxed and with the full k-points, the best other state lies within 0.1 meV per Pa or Pu atom of it. The list leaves out further states, from +37 up.", "It is a half-metal, with its gap in the minority spin. DFT can miss strong correlation in the 5f bands of protactinium and plutonium, so the real states at the Fermi level may be quite different."]}}